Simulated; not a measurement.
{"defect": "a vacancy of O", "passivant": "F", "place": "1.1 Å into the amorphous Al₂O₃ from interface 2, the N face, (000-1), of GaN under Al₂O₃", "stack": "Al₂O₃ on GaN(0001)", "series": ["the passivants of one O vacancy (at O187, a vacancy of O) in a stack of Al₂O₃ on GaN(0001), by the passivant", "F, at the vacancy that O187 leaves in a stack of Al₂O₃ on Al₀.₂₅Ga₀.₇₅N(0001), and in stacks of the same bonding, by the channel's share of Al"], "model": "The clean cell has 285 atoms and is 11.5 × 11.5 Å in the plane. It repeats 13 Å of GaN and 11 Å of amorphous Al₂O₃, with no vacuum. The cell is a periodic stack of 13 Å of GaN(0001), at its own r²SCAN lattice in the plane, and 11 Å of amorphous Al₂O₃, of about 3.2 g/cm³. The channel's two faces have 14 Ga–O, 12 N–Al, 3 N–H and 1 Ga–H bonds. The film has just enough oxygen to close every shell. The learned potentials NEP89 and PET-MAD melted the film and cooled it over about 110 ps, with restraints that kept the faces' chosen bonds, the layers and a small dipole, and hindered its crystallising. It was chosen from several such quenches for a clean gap and a weak field in the channel, in r²SCAN. r²SCAN made and undid 24 defects in it, to let it settle, and relaxed its atoms and its period. A real interface has many local structures, and this is only one model. The disorder of so small a cell leaves a built-in field of about 0.9 V/nm in the film, in HSE06, which shifts its levels with depth. The Al₂O₃ has partly ordered, following the crystal, with its O in five planes, so it is no true glass, though its band edges are taken as the glass's.", "method": "Plane-wave PAW DFT in our DFT code, with waves that fade out about a cutoff of 510 eV and end at 561, the one k-point (¼, ¼, ¼) and 0.01 eV of Gaussian smearing. The meta-GGA r²SCAN and the screened hybrid HSE06 each relaxed all the atoms, at a fixed lattice. The learned potential PET-MAD, which knows no charge, relaxed 110 starts of the bare defect and 46 with the passivant, and proposed their forms. Rough neutral single points, and then the relaxed states' orbitals, suggested which charges could be stable with the Fermi level between about -1.3 and 4.1 eV on HSE06's scale below. No charge past ±4 was tried, nor past ±2 in a cell that differs from the clean one only by an O atom or an added H. r²SCAN relaxed the likeliest forms, and any that were built by rule, with the charge +2, +1, 0, −1 or −2 when bare and +1 or 0 with the passivant. In each charge that the bare defect or the passivated one held, it also relaxed any new form among the lowest two that another learned potential found from those forms and 32 or more distortions. For the bare and the passivated defect that search had two rounds, whose starts and forms are counted together, repeats included. The second had more and other distortions, and handed up to twice as many forms to r²SCAN. HSE06 relaxed the lowest of them, and further starts. Each charge's lowest state was then solved again with a free spin and a search for lower electronic states. A charge counts only if it stays at the defect, and its periodic images are removed by this study's own solution of Komsa and Pasquarello's model for layered dielectrics. The single points are only of the charges that HSE06 holds. So small a cell can't show a shallow level. A layer's band edges are calculated apart, in the same functional on a k-mesh, and lined up by the potential at its inner atoms. They are the bulk material's, and lack a thin layer's confinement, though a monolayer's are those of the lone sheet. A crystal's have r²SCAN's shift from spin–orbit coupling, which nothing else has, and a glass's lie in the tails of its bands. No energy has vibrations or temperature.", "known_errors": "Against 10 measured activation energies of H₂'s reaction with dangling bonds and of the H's loss, with zero-point terms, HSE06 was 0.35 eV off on average (16% of their size). That missed our marks, but beat predicting no change between like cases. The others' mean misses were: HISS 0.36 eV (17%), r²SCAN 0.39 eV (18%). At the Si and Ge of a channel, its barriers counted from H₂ in the gas were on average 0.33 eV too low (21%), and its energies to free an H atom 0.48 eV too high (18%). Some of the measured barriers count from H₂ dissolved in the oxide, which could move that first error by 0.1 eV (6%) either way. Those are all in Si, SiGe, SiC or SiO₂, and no other material's, passivant's or step's energy was checked. r²SCAN's anharmonic X–H stretches were on average 2.6% from 12 measured ones, some of them on free surfaces. That failed our check, as it did no better between like cases than predicting no change. Against 10 measured levels of dangling bonds at Si and SiC under SiO₂, HSE06 was 0.58 eV off on average (28% of the gap). That failed our check, as it did no better between like cases than predicting no change. On Si its +1/0 levels were on average 0.31 eV too low (28%), and its 0/−1 levels 0.13 eV too high (12%). On SiC those of a C adatom over a second-layer C, which may not be the measured centre, were 2.01 eV too high (62%). On the hollow site, which was tried afterwards, its +1/0 level was 0.43 eV too low (13%), and its 0/−1 level 0.92 eV too high (28%). Against 46 measured levels of main-group defects in bulk crystals, placed in the middle of such stacks' channels, HSE06 gave a value for 43, and was 0.13 eV off on average (7% of the gap). That missed our marks, but beat predicting no change between like cases. Against 24 measured levels of transition metals placed likewise, HSE06 was 0.18 eV off on average (13% of the gap). That passed our check. Against 9 measured levels in insulators, which are less surely assigned, HSE06 gave a value for 7, and was 0.54 eV off on average (8% of the insulator's calculated gap), mostly too low. That missed our marks, but beat predicting no change between like cases. Against 36 measured valence offsets at insulators, HSE06 was 0.73 eV off on average (36% of their size), mostly too low. That missed our marks, but beat predicting no change between like cases. HSE06's isotropic hyperfine couplings were a median of 22% from 9 measured ones. That missed our marks, but beat predicting no change between like cases. This stack's HSE06 barrier for holes from GaN into amorphous Al₂O₃, at its (0001) face, is 0.65 eV (60%) under the median of 5 laboratories' measurements, which span 1.4 eV. This stack's HSE06 barrier for holes from GaN into amorphous Al₂O₃, at its (000-1) face, is 0.56 eV (28%) under one laboratory's measurement. This stack's HSE06 barrier for electrons from GaN into amorphous Al₂O₃, at its (0001) face, is 0.40 eV (18%) under one laboratory's measurement. A 4×4 k-mesh moved r²SCAN's formation energies of seven defects by up to 0.03 eV (about 1%) in a stack on Si that is 12 Å wide, and a Si vacancy's by 0.18 eV (about 5%) in one of 11 Å. The search for forms had one round unless the method says two, and it can miss a lower one, above all in a glass. After one round, a harder search put some charge over 0.1 eV lower in r²SCAN in 18 of 70 random defects, by 0.55 eV on average (19% of those formation energies) and up to 1.3. After two, a third round did so in 8 of 50 others, by 0.47 eV on average (23% of those formation energies) and up to 1.0. A state with fewer than two unpaired electrons had our DFT code's light search for lower electronic states, and its standard one lowered none of 180 such states. In 139 defects, VASP's r²SCAN levels on the same structures differed by 0.02 eV on average (0.8% of the first layer's HSE06 gap). In 73 cases drawn at random, a wider search from another seed found a passivated form over 0.1 eV lower in r²SCAN for 21, by up to 3.44 eV (74% of its binding energy). In 69 cases, VASP's r²SCAN binding energy on the same structures differed by 0.03 eV on average (0.5%).", "notes": ["The lone interstitial: In HSE06's charge −1 it brings the new bonds Al173–O243, Al192–O263, Al248–F286 and Al252–F286.", "Bare: In r²SCAN charge +2 lies 1.06 eV lower, by its relaxation alone, once the defect has moved to a site nearby, which isn't counted here.", "Bare: In HSE06's charge 0, −1 and −2 a neighbouring N has moved into the vacant site and left its own, which makes another defect. So a level between such a charge and another joins two different defects.", "Bare: In charge +2 the atoms ended in different forms in HSE06 and r²SCAN, so part of their difference is one of structure.", "Bare: No vacancy was annealed. An ionic glass can close up around an ionised one, so charge +2 may reach lower forms, which would raise its levels. In two bulk cells of amorphous IGZO, anneals gained 0.5 to 0.9 eV, though much of that may have been the glass's own ageing.", "Bare: The defect may have further levels in its own layer's wider gap, since a charge whose orbital lies in the bands of GaN can't be kept on it here.", "Bare: A level within about 1 eV of an edge of amorphous Al₂O₃ may be that of a carrier which the glass traps by itself, beside the defect.", "Bare: At a level outside the gap of GaN, one of the two charges would in time give its carrier to those bands. It stays at the defect here, since this thin cell's gap is wider or its own atoms hold it.", "With the passivant: Other charges were tried only in r²SCAN, which gave none that HSE06 took up. This cell can't show a shallow level.", "With the passivant: The defect may have further levels in its own layer's wider gap, since a charge whose orbital lies in the bands of GaN can't be kept on it here."], "conventions": "Edges, levels and orbitals count from each functional's own valence edge of GaN, where that layer comes nearest to the bare defect, though a lone interstitial inside that layer counts from the edge at its own place. A built-in field makes that edge vary with depth, which moves any energy that changes the charge. A binding energy is what it takes to remove the passivant, and a reaction energy is negative where passivation gives energy off. An energy at an edge or at mid-gap has the Fermi level there in GaN, and each defect in its lowest held charge. Atoms keep their numbers in the clean stack, added ones follow those, and z runs across the layers. Each near atom is at its periodic image nearest the defect, so a bond may cross the cell's edge. An IAO charge is an atom's charge in our DFT code's intrinsic atomic orbitals.", "band_edges_eV": {"HSE06": {"GaN": {"valence": 0.0, "conduction": 3.21}, "amorphous Al₂O₃": {"valence": -1.32, "conduction": 4.11}}, "HISS": {"GaN": {"valence": 0.0, "conduction": 4.06}, "amorphous Al₂O₃": {"valence": -1.59, "conduction": 4.92}}, "TASK": {"GaN": {"valence": 0.0, "conduction": 3.11}, "amorphous Al₂O₃": {"valence": -1.15, "conduction": 4.96}}, "r²SCAN": {"GaN": {"valence": 0.0, "conduction": 2.36}, "amorphous Al₂O₃": {"valence": -1.06, "conduction": 3.32}}, "G₀W₀ from HSE06, in the bulk crystal, on HSE06's scale, with no like correction to the defect's levels": {"known_error": "G₀W₀'s edges aren't shown to be better than the hybrids'. It has no vertex terms or vibrations, its gap of Si is 1.41 eV, or 26% over the 1.12 measured at room temperature, and a start from r²SCAN made seven crystals' gaps 6 to 15% narrower.", "GaN": {"valence": -0.8, "conduction": 3.11}}}, "binding_energy_eV": {"against a free F atom": {"with both in charge +1": {"HSE06": 6.89, "HISS": 7.24, "r²SCAN": 7.16}, "at the valence edge": {"HSE06": 5.66, "HISS": 5.56, "r²SCAN": 6.5}, "at mid-gap": {"HSE06": 6.71, "HISS": 6.96, "r²SCAN": 6.75}, "at the conduction edge": {"HSE06": 5.11, "HISS": 4.93, "r²SCAN": 5.57}}, "against interstitial F, as found at one place 5.2 Å into the amorphous Al₂O₃": {"at the valence edge, where HSE06 gives that the charge −1": {"HSE06": 3.67, "r²SCAN": 3.62}, "at mid-gap, where HSE06 gives that the charge −1": {"HSE06": 3.11, "r²SCAN": 2.7}, "at the conduction edge, where HSE06 gives that the charge −1": {"HSE06": -0.1}}}, "reaction_energy_at_mid-gap_eV": {"exchanging atoms with F₂ molecules": {"HSE06": -5.94, "HISS": -6.31, "r²SCAN": -5.9}, "from HF, giving off 1/2 H₂": {"HSE06": -3.03, "HISS": -3.27, "r²SCAN": -3.08}}, "effect on the gap of GaN": {"bare, it has a deep level in the gap; with the passivant, it has the charge +1 across the gap, as a fixed charge or an ionised donor": ["HSE06", "HISS", "r²SCAN"]}, "lowest_held_charges_as_the_Fermi_level_rises_through_that_gap": {"bare": {"HSE06": ["+2", "+1", "0"], "HISS": ["+2", "+1", "0"], "TASK": ["+2", "+1", "0"], "r²SCAN": ["+2", "+1", "0"]}, "passivated": {"HSE06": ["+1"], "HISS": ["+1"], "r²SCAN": ["+1"]}}, "charge_transition_levels_eV": {"bare": {"+2/+1": {"HSE06": 1.23, "HISS": 1.68, "TASK": 0.59, "r²SCAN": 0.66}, "+1/0": {"HSE06": 1.43, "HISS": 1.74, "TASK": 0.64, "r²SCAN": 0.77}, "0/−1": {"HSE06": 3.77, "HISS": 4.26, "TASK": 3.39, "r²SCAN": 3.08}, "−1/−2": {"HSE06": 4.11, "HISS": 4.61, "TASK": 3.79, "r²SCAN": 3.43}}, "passivated": "No deep level was found."}, "agreement_of_the_functionals": {"spread_of_the_binding_energy_at_mid-gap": "0.25 eV, or 4% of HSE06's binding energy", "all_give_the_reaction_with_the_elements_one_sign": true, "all_give_one_effect_on_the_gap": true}, "bare_at_mid-gap_in_HSE06": [{"charge": "0", "net_spin_moment_mu_B": 0, "atoms": [{"atom": "Al208", "bonds_angstrom": {"N11": 1.783, "O264": 1.792, "N14": 1.849, "O269": 1.871}, "bond_angles_degrees": [101.3, 103.8, 106.8, 107.6, 111.6, 124.0], "iao_charge": 1.19, "iao_charge_in_the_clean_stack": 1.27}, {"atom": "Al183", "bonds_angstrom": {"N11": 1.816, "O216": 1.839, "O270": 1.881, "N12": 1.97, "O184": 2.017}, "iao_charge": 1.19, "iao_charge_in_the_clean_stack": 1.26}, {"atom": "Al251", "bonds_angstrom": {"N11": 1.764, "O250": 1.783, "O198": 1.817, "O285": 1.839}, "bond_angles_degrees": [96.1, 103.9, 110.7, 110.8, 115.0, 118.2], "iao_charge": 1.25, "iao_charge_in_the_clean_stack": 1.26}, {"atom": "N11", "bonds_angstrom": {"Al251": 1.764, "Al208": 1.783, "Al183": 1.816}, "bond_angles_degrees": [111.9, 118.4, 128.6], "iao_charge": -1.15, "iao_charge_in_the_clean_stack": -0.87}, {"atom": "Ga25", "bonds_angstrom": {"N7": 1.969, "N40": 1.977, "N10": 1.981}, "bond_angles_degrees": [106.0, 107.5, 113.0], "iao_charge": 0.64, "iao_charge_in_the_clean_stack": 0.84}, {"atom": "Ga26", "bonds_angstrom": {"N12": 1.949, "N41": 1.954, "N8": 1.979}, "bond_angles_degrees": [106.1, 107.0, 107.3], "iao_charge": 0.65, "iao_charge_in_the_clean_stack": 0.83}, {"atom": "Ga29", "bonds_angstrom": {"N14": 1.952, "N44": 1.954, "N13": 1.976}, "bond_angles_degrees": [104.0, 106.2, 108.9], "iao_charge": 0.68, "iao_charge_in_the_clean_stack": 0.84}], "distances_across_the_defect_angstrom": {"Al208–Al183": 2.98, "Al183–Al251": 3.07, "Al208–Al251": 3.2}, "new_bonds_angstrom": {"N11–Al183": 1.82, "N11–Al208": 1.78}, "broken_bonds_angstrom": {"N11–Ga25": 4.29, "N11–Ga26": 3.18, "N11–Ga29": 3.1}, "largest_move_of_a_host_atom_angstrom": {"within 5 Å": 2.51, "beyond": 0.13}, "localised_orbitals": [{"eV": 0.68, "spin": "both", "filling": 1.0, "share_on_the_near_atoms": 0.59, "largest_shares": {"N11": 0.3, "Ga25": 0.11, "Ga26": 0.1, "Ga29": 0.09}}], "included_correction_for_periodic_images_eV": 0.0}], "passivated_in_HSE06": [{"charge": "+1", "net_spin_moment_mu_B": 0, "atoms": [{"atom": "F286", "bonds_angstrom": {"Al208": 1.765, "Al183": 1.853}, "bond_angles_degrees": [130.0], "iao_charge": -0.47}], "new_bonds_angstrom": {"Al183–F286": 1.85, "Al208–F286": 1.76, "O219–Al251": 1.95}, "largest_move_of_a_host_atom_angstrom": {"within 5 Å": 0.61, "beyond": 0.16}, "included_correction_for_periodic_images_eV": 0.12, "near_atoms_angstrom": {"F286": [0.0, 0.0, 0.0], "Al208": [1.65, 0.4, 0.48], "Al183": [-1.57, 0.96, 0.22], "O184": [-1.64, 0.9, -1.69], "Al251": [-0.65, -2.66, -0.07], "O216": [-0.9, 2.61, -0.05], "N12": [-1.48, 0.96, 2.12], "N14": [1.6, 0.26, 2.28], "O264": [2.68, -0.86, -0.12], "O250": [-0.59, -2.06, -1.86], "O269": [1.94, 2.12, 0.08], "N11": [-0.58, -2.11, 1.93], "O237": [1.54, 0.0, -2.64], "Al236": [-1.01, 2.49, -1.83], "Ga30": [0.24, 1.51, 2.89], "O270": [-3.34, 0.49, 0.08], "Al259": [0.63, 3.28, 0.47]}}], "higher_forms_with_the_passivant": {"charge +1": {"r²SCAN": [{"eV_higher": 0.84, "net_spin_moment_mu_B": 0, "new_bonds_angstrom": {"Al183–O198": 2.01, "Al183–F286": 1.9, "Al208–F286": 1.73, "O219–Al251": 1.93}, "broken_bonds_angstrom": {"Al173–O265": 2.78, "O198–Al202": 3.11}}]}}, "charges_tried_and_not_held_with_the_passivant": {"r²SCAN": {"0": "an electron lay in the stack's own empty states, wholly or in part"}}, "run_times": ["r²SCAN relaxation in our DFT code, 41 runs (284 to 286 atoms): 86 to 889 s each on 16 vCPUs (AMD EPYC, Intel Xeon).", "search of the defect's forms with the learned potential PET-MAD, 6 runs (284 to 286 atoms): 162 to 1,167 s each on 16 vCPUs (AMD EPYC, Intel Xeon).", "r²SCAN single point with a search for lower states in our DFT code, 8 runs (284 to 286 atoms): 141 to 503 s each on 16 vCPUs (AMD EPYC, Intel Xeon, Intel Xeon 6975P-C).", "r²SCAN rough single points on the proposed forms in our DFT code, 17 runs (284 to 286 atoms): 53 to 484 s each on 16 vCPUs (AMD EPYC, Intel Xeon).", "relaxations with a learned potential, and not DFT, 13 runs (284 to 286 atoms): 6 to 23 s each on one shared H100.", "HSE06 relaxation in our DFT code, 7 runs (284 to 286 atoms): 321 to 939 s each on 16 vCPUs (AMD EPYC, Intel Xeon).", "HSE06 single point with a search for lower states in our DFT code (285 atoms): 611 s on 32 vCPUs (AMD EPYC).", "HSE06 relaxation in our DFT code, 3 runs (284 atoms): 377 to 593 s each on 32 vCPUs (AMD EPYC, Intel Xeon).", "HSE06 single point with a search for lower states in our DFT code, 5 runs (284 atoms): 35 to 43 s each on one H200.", "HISS single point with a search for lower states in our DFT code, 5 runs (284 atoms): 50 to 66 s each on one H200.", "HISS single point with a search for lower states in our DFT code (285 atoms): 607 s on 32 vCPUs (AMD EPYC).", "TASK single point with a search for lower states in our DFT code, 6 runs (284 to 285 atoms): 132 to 412 s each on 16 vCPUs (AMD EPYC, Intel Xeon).", "r²SCAN relaxation in our DFT code, 5 runs (285 atoms): 11 to 18 s each on one H100.", "r²SCAN single point with a search for lower states in our DFT code (285 atoms): 13 s on one H100.", "HSE06 relaxation in our DFT code (285 atoms): 24 s on one H100.", "HSE06 single point with a search for lower states in our DFT code, 2 runs (285 to 286 atoms): 40 to 50 s each on one H100.", "HISS single point with a search for lower states in our DFT code (285 atoms): 58 s on one H100."]}